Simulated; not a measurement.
{"formula": "MnH2P2O7", "space_group": "C2/c", "property": "electric field gradients and quadrupole couplings", "method": {"name": "r²SCAN+U (U = 1.7 eV on Mn)", "program": "dft", "known_error": "In our tests on 74 crystals, none a known magnet or with a U, 83 quadrupole couplings lay typically 10% from the measured ones, but small ones can be far off, and in four salts with nearly degenerate d orbitals Fe's Mössbauer splittings were mostly 1.6 to 3 times too large."}, "notes": ["The gradients are for atoms at rest. Vzz is the tensor's principal value of largest size. A coupling is the size of eQVzz/h, for the isotope's tabulated quadrupole moment Q (Stone, IAEA, INDC(NDS)-0833, 2021). A site's number counts its element's sites in the structure's order.", "The gradients are those of the magnetic state, whose order, uneven filling of the orbitals or slight distortion can give a site a gradient or an asymmetry that the structure's symmetry forbids. Where it makes a site's atoms differ, the largest is given. An NQR line leaves out the hyperfine field of that order, which would split it.", "Our tests had no ²H. Where water or a CH₃, NH₃ or NH₄ group turns, a measured coupling is an average, and can be far smaller.", "The remaining notes are on the crystal's structure and ground state.", "In our tests on oxides of divalent Mn or Ni, the gap in r²SCAN with a U was mostly too narrow, by up to 1.8 eV.", "r²SCAN+U can choose the wrong magnetic order, or give one to a crystal that really has none."], "caution": "Some of these results are doubtful; see the notes after them.", "structure": {"cell": {"a": 7.107, "b": 7.893, "c": 9.412, "beta": 101.03}, "sites": [["Mn", "4a", 0, 0, 0], ["H", "8f", 0.2016, 0.2947, 0.1417], ["P", "8f", 0.1686, 0.3774, 0.687], ["O", "4e", 0, 0.5303, 0.25], ["O", "8f", 0.0935, 0.2246, 0.6033], ["O", "8f", 0.1807, 0.1745, 0.1725], ["O", "8f", 0.2439, 0.0158, 0.8889]], "relaxed_in": "r²SCAN+U (U = 1.7 eV on Mn)", "starting_structure": "a calculated one from the Materials Project"}, "values": {"sites": {"Mn": {"Vzz_1e21_V_per_m2": 5.53, "asymmetry": 0.75, "Vzz_axis": "at 89° to its shortest bond (to O)", "isotope": "55Mn", "quadrupole_coupling_size_MHz": 44.1, "highest_NQR_line_MHz": 12.2}, "H": {"Vzz_1e21_V_per_m2": 2.4, "asymmetry": 0.13, "isotope": "2H", "quadrupole_coupling_size_MHz": 0.166, "highest_NQR_line_MHz": 0.13}, "P": {"Vzz_1e21_V_per_m2": -5.54, "asymmetry": 0.83}, "O1": {"Vzz_1e21_V_per_m2": 12.9, "asymmetry": 0.52, "isotope": "17O", "quadrupole_coupling_size_MHz": 7.97, "highest_NQR_line_MHz": 2.28}, "O2": {"Vzz_1e21_V_per_m2": 9.48, "asymmetry": 0.04, "isotope": "17O", "quadrupole_coupling_size_MHz": 5.87, "highest_NQR_line_MHz": 1.76}, "O3": {"Vzz_1e21_V_per_m2": -11.4, "asymmetry": 0.91, "isotope": "17O", "quadrupole_coupling_size_MHz": 7.03, "highest_NQR_line_MHz": 1.89}, "O4": {"Vzz_1e21_V_per_m2": 8.54, "asymmetry": 0.5, "isotope": "17O", "quadrupole_coupling_size_MHz": 5.28, "highest_NQR_line_MHz": 1.52}}}, "ground_state": {"method": "r²SCAN+U", "program": "dft", "energy_above_hull_meV_per_atom": 0, "magnetic_order": "antiferromagnetic"}, "notes_on_the_results": {"notes": ["By Löwdin's projections, Mn's d orbitals hold 5.18 electrons, and dxy + dx²−y² − (dxz + dyz)/2 − dz² is +0.03, with z along the axis of Vzz. These counts move charge from anions to cations, so they compare only between sites with like neighbours, and to about 0.03 electron. A positive imbalance makes Vzz more positive, but uneven p orbitals, which aren't counted, often outweigh it.", "Where the asymmetry is near 1, Vzz's sign and axis say little."]}, "run_times": {"this_property": ["r²SCAN+U single point with electric field gradients (48 atoms, 72 k-points, spin-polarised): 57 s on 16 vCPUs (AMD EPYC).", "r²SCAN+U single point (48 atoms, 72 k-points, spin-polarised): 62 s on 16 vCPUs (AMD EPYC).", "Together these used 32 vCPU-minutes."]}}